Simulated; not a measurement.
{"material": "amorphous As₄₀Te₅₀Se₁₀", "nominal_atomic_percent": {"As": 40.0, "Se": 10.0, "Te": 50.0}, "how_its_cells_were_made": "A learned potential (a NEP) cooled 6 melts of about 100 atoms (starting temperature 1200 K) at 0.7 K/ps, under 0.3 GPa, and another, PET-MAD, annealed them. VASP, in r²SCAN+rVV10 without spin, then relaxed each glass's atoms and volume at 0 K. The melts were cooled under a load, which was chosen to bring six trial glasses near their measured densities. So fast a quench leaves more disorder than a real glass has, and the composition may really crystallise or unmix.", "cells": 6, "density": {"method": "The volume that VASP's r²SCAN+rVV10 gave after the learned potential's quench.", "known_error": "It was about 4% under the measured density in 32 chalcogenide glasses and films.", "g_per_cm3": 5.26}, "thermal_conductivity": {"method": "Calculated by the harmonic theory of Allen and Feldman, in r²SCAN+rVV10 without spin, by our plane-wave PAW DFT code. That relaxed each cell's atoms again at its volume, to 0.003 eV/Å, and found its force constants by perturbation theory, at 300 eV and Γ. They were interpolated to 4×4×4 wavevectors, with the long-ranged forces of the Born charges. Those forces are left out in cells 1, 2, 3 and 4, where the filled and empty levels at that k-point, which may be a defect's, lie within 0.5 eV, and the levels there are smeared by 0.05 eV. A mode's diffusivity sums its couplings to the others by the heat flux, and we gave that sum's delta function a Gaussian's standard deviation of 0.31 meV, which is four spacings of the lower half of the modes. The modes have Bose–Einstein statistics, and the structure is frozen at every temperature. Anharmonicity, the long free paths of sound waves, any electrons' heat and a film's interfaces are left out.", "known_error": "It usually reads low, and it failed its check on changes. For about 35 chalcogenide glasses and films at room temperature, it gave a median of about 0.75 of the measured value, and 0.6 to 1.15 for eight in ten. Most bulk selenides read about 0.7, as did Ge₂Sb₂Te₅, the best-measured film, while one laboratory's films and two Te-rich glasses mostly read high. It followed the changes among bulk Ge–Ga–Se glasses, but among like tellurides it did worse than assuming none. Other temperatures are unchecked, and many such glasses soften or crystallise below 600 K.", "numerical_tests": "In tests on about ten chalcogenide cells, another k-point moved the value at 300 K by up to 4%, and the recommended 500 eV by about 1% at most. Leaving out the Born charges' forces lowered it by 2 to 6%. VASP's force constants, with our own sum, gave 7% more in one cell. Twice the atoms moved GeSe₂'s by −1 ± 3%.", "cautions": ["Some of these results are doubtful; see the notes after them."], "at_300_k_w_per_m_k": 0.133, "its_standard_error_over_the_cells": 0.002, "by_cell_at_300_k_w_per_m_k": {"1": 0.128, "2": 0.129, "3": 0.135, "4": 0.139, "5": 0.133, "6": 0.137}, "thermal_diffusivity_at_300_k_mm2_per_s": 0.107, "by_temperature_w_per_m_k": {"100 K": 0.126, "150 K": 0.13, "200 K": 0.132, "250 K": 0.133, "300 K": 0.133, "400 K": 0.134, "500 K": 0.134, "600 K": 0.134}, "notes_on_the_results": {"cautions": ["In cells 3 and 4, some interpolated modes away from Γ are imaginary, and are left out."]}}, "minimum_thermal_conductivity": {"method": "Cahill and Pohl's formula, for comparison, with the speeds of sound from Voigt's averages of VASP's r²SCAN+rVV10 elastic constants. For those a learned potential proposed how the ions follow a strain.", "known_error": "It reads high. For about 35 chalcogenides, the value at 300 K was a median 1.3 times the measured one, and 1.1 to 2.1 for eight in ten. Such cells' Young's moduli average about 14% under the measured ones, so the speeds are probably a little low.", "longitudinal_and_transverse_speeds_km_per_s": [2.21, 1.21], "at_300_k_w_per_m_k": 0.25, "at_high_temperature_w_per_m_k": 0.26}, "thermodynamics": {"method": "Our harmonic sums over the same r²SCAN+rVV10 modes of our DFT code, at constant volume.", "known_error": "They weren't checked against measurements. They leave out anharmonicity, expansion, the glass transition and the configurational entropy.", "heat_capacity_j_per_g_k": {"100 K": 0.19, "150 K": 0.216, "200 K": 0.228, "250 K": 0.234, "300 K": 0.237, "400 K": 0.241, "500 K": 0.242, "600 K": 0.243}, "vibrational_entropy_at_300_k_j_per_k_and_mole_of_atoms": 46.3, "zero_point_energy_mev_per_atom": 21.4}, "vibrations": {"method": "Our sums over the same harmonic r²SCAN+rVV10 modes and Allen–Feldman diffusivities of our DFT code, with the cells pooled. A participation ratio is 1 where all atoms share a mode's energy equally.", "known_error": "They weren't checked against measurements. In four cells of various glasses, VASP's wavenumbers agreed within about 5 cm⁻¹ (root mean square). So small a cell describes the lowest band poorly, and overstates a localised mode's participation ratio.", "columns": ["per cent of the modes", "their mean diffusivity in mm²/s", "per cent of the conductivity at 300 K", "their mean participation ratio at Γ", "per cent of the infrared intensity at Γ, by the Born charges of cells 5 and 6"], "by_wavenumber_per_cm": {"0 to 20": [3.5, 0.425, 14.4, 0.37, 0.8], "20 to 40": [11.5, 0.262, 29.0, 0.43, 4.4], "40 to 60": [14.2, 0.181, 24.8, 0.44, 5.3], "60 to 80": [13.3, 0.125, 15.8, 0.42, 6.2], "80 to 100": [10.4, 0.077, 7.6, 0.33, 11.0], "100 to 120": [7.0, 0.043, 2.9, 0.22, 10.2], "120 to 140": [3.0, 0.02, 0.6, 0.1, 5.6], "140 to 160": [3.4, 0.014, 0.5, 0.07, 12.7], "160 to 180": [6.8, 0.019, 1.2, 0.1, 12.9], "180 to 200": [9.1, 0.02, 1.7, 0.14, 9.9], "200 to 220": [8.5, 0.017, 1.2, 0.12, 11.8], "220 to 240": [5.6, 0.007, 0.3, 0.07, 4.2], "240 to 260": [3.3, 0.004, 0.1, 0.05, 4.3], "260 to 280": [0.4, 0.001, 0.0, 0.04, 0.5]}}, "run_times": ["r²SCAN+rVV10 relaxation, perturbation theory and Allen–Feldman sums in our DFT code, 4 runs (100 atoms): 1,159 to 2,915 s each on 16 vCPUs (AMD EPYC).", "r²SCAN+rVV10 relaxation, perturbation theory with a field and Allen–Feldman sums in our DFT code, 2 runs (100 atoms): 3,080 to 3,149 s each on 16 vCPUs (AMD EPYC)."]}